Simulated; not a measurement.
{"formula": "Ni3ZnGa2", "space_group": "P4/mmm", "property": "plasma frequency and Fermi velocity", "method": {"name": "r²SCAN", "program": "The DFT code and BoltzTraP2 26.3.1", "known_error": "In our tests on 28 metals, its plasma frequencies missed the measured ones by 13% in the median and were mostly too high, most of all in the magnets Fe and FeSn, at 1.7 and 2.6 times the measured."}, "notes": ["BoltzTraP2 interpolated the bands from 270 irreducible k-points. The sums over the Fermi surface are at 300 K, without spin–orbit coupling. The plasma frequency is Drude's, unscreened. All electrons are taken to have one mean free path λ, which isn't calculated. Correlations that make electrons heavier are left out."], "values": {"plasma_frequency_eV": 6.56, "rms_fermi_velocity_1e5_m_per_s": 6.53, "resistivity_times_mean_free_path_1e-16_ohm_m2": 7.66, "lowest_plasma_frequency_eV": 6.55, "highest_plasma_frequency_eV": 6.58, "resistivity_times_mean_free_path_along_best_axis_1e-16_ohm_m2": 7.46, "resistivity_times_mean_free_path_along_worst_axis_1e-16_ohm_m2": 8.09}, "structure": {"cell": {"a": 2.874, "c": 8.578}, "sites": [["Ni", "1a", 0, 0, 0], ["Ni", "2g", 0, 0, 0.3291], ["Zn", "1d", 0.5, 0.5, 0.5], ["Ga", "2h", 0.5, 0.5, 0.1687]], "relaxed_in": "r²SCAN", "starting_structure": "a calculated one from the Alexandria database"}, "ground_state": {"method": "r²SCAN", "program": "dft", "energy_above_hull_meV_per_atom": 25, "magnetic_order": "none"}, "notes_on_the_results": {"notes": ["The plasma frequency is 6.55 eV in the ab plane and 6.58 along c, with a root mean square of 6.56.", "The resistivity times λ is 7.46 × 10⁻¹⁶ Ω m² in the ab plane and 8.09 along c, with a harmonic mean of 7.66."]}, "run_times": {"this_property": ["r²SCAN single point with band energies, 3 runs (6 atoms, 588 k-points): from 13 s (bands at 270 k-points) to 15 s (bands at 320 k-points) on 4 vCPUs, summing to 42 s.", "BoltzTraP2, band interpolation and Boltzmann transport, 2 runs (6 atoms, 5 bands): 12 s (270 irreducible k-points) and 14 s (112 irreducible k-points) on 4 vCPUs (AMD EPYC).", "Together these used 4.5 vCPU-minutes."]}}